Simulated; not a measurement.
{"material": "amorphous SiO₂/largely crystalline HfO₂ with an oxide layer of 50% Dy and 50% La", "family": "dipole layers between amorphous silica and largely crystalline hafnia", "design": {"dopant": "La", "codopant": "Dy", "share": 50}, "added_cations_1e14_per_cm2": {"Dy": 3.63, "La": 3.63}, "method": "Learned potentials made this structure. NEP89 quenched the two films, and PET-MAD relaxed them, and then, with every mass set to 25 u, melted the middle of the stack at 5000 K, held it at 3200 K for 4.5 ps, cooled it to 1400 K in 9 ps and then to 100 K, and relaxed it. r²SCAN in our DFT code at 500 eV (PAW, Γ point, dipole correction) then relaxed it for up to 12 steps, towards 0.12 eV/Å. Atoms tagged 0 stayed where the potentials put them, and those tagged 2 moved as one body. The undoped stacks' and crystalline oxides' values were calculated beforehand in our DFT code, with the same PAW files. A threshold shift is the vacuum step of a blank, which is the same stack with a layer of HfO₂, less this stack's. The learned potential is poor for open 4f shells, so it melted Y in place of Dy, and only the DFT relaxation tells the two apart. There Dy is trivalent, with its 4f electrons held in the core, so their levels are left out of the gap.", "check_against_measurements": "This method missed its check: for six elements, differences between mean shifts were 0.32 V off, where 0.25 was allowed and predicting no change gives 0.44. That supports a large change's direction, and not its size. The other quantities are unchecked. Measured with Dy alone, in other stacks: about −0.25 V from a 1 nm cap, of which an unknown share reached the interface (Van Elshocht et al., Journal of Vacuum Science and Technology B 27, 209, 2009).", "limits": "There is no silicon channel, gate metal or fixed charge, and the layer was put at the interface by hand. The potentials have no explicit long-range electrostatics. PET-MAD's energies favour large dipoles more than r²SCAN's do, so it probably exaggerates differences between layers. The slab's free faces can set its gap. The melt's height is fixed by an assumed volume for each oxide, which the added thickness mostly repeats.", "note": "This is one small glass. Its step scatters from glass to glass by 0.6 to 1.2 V, depending on the layer, so only the mean of many is a prediction. A state's shares are as our DFT code divides it among the atoms, and another division would give other shares.", "caution": "Some of these results are doubtful; see the notes after them.", "zero_of_the_shifts": "The blank only adds HfO₂ to HfO₂, which should shift nothing, yet its vacuum step lies 0.26 ± 0.05 V from that of the stack with no layer, for an unknown cause. So the zero of these shifts is unsure by about that much, and those from the blank were mostly more negative than the measured ones.", "threshold_shift_of_all_cells_V": {"mean": -0.479, "standard_error": 0.073, "cells": 128, "mean_from_the_stack_with_no_layer": -0.215}, "r2SCAN": {"vacuum_step_hafnia_less_silica_eV": -0.833, "slab_gap_eV": 4.211, "highest_filled_state_shares": {"Si": 0.01, "O": 0.94, "Hf": 0.02, "La": 0.01, "Dy": 0.01}, "lowest_empty_state_shares": {"Si": 0.0, "O": 0.46, "Hf": 0.52, "La": 0.01, "Dy": 0.0}, "threshold_shift_V": -0.128, "largest_force_left_eV_per_angstrom": 0.098, "dopants": {"Dy": {"effective_coordination_number": 5.12, "oxygen_bond_angstrom": 2.237, "share_of_its_oxygens_on_Si": 0.4, "share_of_its_oxygens_on_Hf": 0.6}, "La": {"effective_coordination_number": 5.37, "oxygen_bond_angstrom": 2.409, "share_of_its_oxygens_on_Si": 0.21, "share_of_its_oxygens_on_Hf": 0.74}}, "Si_O_Si_bridges": 43, "oxygens_on_one_Si": 10, "O_O_bonds": 0}, "structure_from_the_learned_potentials": {"cell_angstrom": [10.5, 10.5, 29.0], "elements": "Si O Si O O Si Si O Si O O O O Si O Si O O O O Si O Si O O Si Si Si O O O O Si O O Si O O O Si O O O Si O Si O O O O O O O Si Si O O O O O O O Si Si Si O Si O O Si O O Hf Hf Hf Hf Hf O O O Hf Hf O Hf Hf O O O O O O Hf O O O O O O Hf Hf O Hf O O O O O O Hf O O O Hf O Hf O Hf Hf O O O O O Hf O Hf O O O O O Hf Hf O Hf Hf O O O O O O O O O O O O O La O Dy La Dy Dy O La O O Dy O O O La", "tags": "11110010100100000000010111100001010100101010001010110011000111111111001122212222211122112112121211111212111212122212112122121212122112212111212211111111111111111111", "positions_angstrom": [[7.135, 4.778, 8.877], [8.499, 6.534, 11.616], [1.453, 1.729, 10.936], [7.306, 9.897, 14.363], [0.617, 8.298, 5.535], [5.634, 7.336, 8.215], [8.153, 6.693, 13.205], [6.863, 6.361, 8.665], [8.871, 9.577, 13.847], [8.092, 10.269, 7.611], [0.619, 5.64, 5.67], [4.82, 7.793, 9.523], [3.835, 1.949, 5.044], [0.667, 4.243, 6.5], [4.625, 6.351, 7.389], [8.202, 0.136, 6.016], [4.425, 3.103, 7.286], [7.179, 9.641, 5.204], [0.771, 4.534, 8.099], [8.822, 2.155, 8.245], [4.677, 1.736, 8.124], [1.064, 3.256, 13.664], [8.435, 2.931, 6.878], [2.409, 9.06, 9.6], [2.718, 3.351, 17.724], [3.256, 6.432, 12.783], [4.188, 0.932, 11.15], [1.352, 7.004, 6.13], [7.817, 1.752, 5.894], [5.42, 7.312, 5.043], [9.778, 3.491, 6.178], [10.377, 9.69, 10.142], [3.579, 0.453, 5.687], [1.845, 5.611, 12.572], [2.006, 3.444, 6.068], [3.725, 8.554, 10.427], [9.753, 10.49, 5.536], [1.272, 7.04, 7.764], [3.316, 7.7, 11.733], [5.799, 8.831, 5.609], [4.547, 9.907, 10.839], [2.869, 7.014, 5.582], [2.666, 0.996, 11.743], [7.788, 0.97, 8.659], [6.238, 1.427, 8.448], [0.658, 9.84, 6.032], [5.896, 4.147, 9.651], [2.009, 0.063, 5.478], [0.063, 6.291, 9.958], [0.725, 9.852, 7.641], [8.129, 0.627, 10.18], [8.799, 10.141, 12.331], [3.978, 0.544, 7.265], [3.627, 3.347, 5.89], [9.403, 5.506, 10.77], [1.498, 1.092, 9.434], [5.976, 8.555, 7.202], [4.214, 4.76, 5.291], [7.401, 4.099, 7.401], [10.094, 4.476, 11.808], [3.445, 6.904, 14.314], [4.118, 1.874, 9.725], [1.062, 4.208, 12.399], [1.22, 5.894, 8.9], [9.46, 0.211, 11.011], [4.363, 5.298, 12.287], [1.156, 9.997, 9.174], [8.499, 4.658, 9.742], [4.566, 9.791, 5.126], [4.319, 6.324, 5.786], [10.457, 1.431, 11.483], [2.646, 5.699, 9.566], [6.882, 4.459, 22.425], [9.469, 2.706, 23.524], [4.218, 9.708, 23.516], [0.505, 4.582, 18.284], [9.471, 9.706, 23.521], [8.322, 0.959, 23.949], [5.472, 6.207, 21.941], [2.751, 6.208, 22.136], [1.635, 4.459, 22.428], [5.565, 7.565, 18.739], [2.843, 9.83, 18.48], [2.515, 2.595, 19.594], [9.468, 6.205, 23.523], [5.513, 4.462, 23.9], [9.31, 8.165, 19.469], [9.599, 6.05, 18.031], [0.262, 7.961, 23.89], [5.688, 9.729, 19.043], [7.013, 7.89, 20.329], [1.635, 7.959, 22.42], [2.302, 1.109, 16.097], [8.321, 4.459, 23.952], [4.082, 3.681, 15.054], [0.262, 4.454, 23.898], [5.508, 3.049, 17.543], [4.344, 1.692, 19.624], [9.32, 7.984, 17.367], [4.021, 2.299, 16.376], [1.971, 0.806, 20.378], [6.884, 7.954, 22.422], [8.033, 2.814, 18.498], [2.748, 2.711, 22.14], [0.531, 8.975, 17.25], [9.442, 0.432, 19.643], [6.574, 7.075, 13.388], [0.224, 2.701, 21.942], [6.187, 2.816, 19.393], [8.003, 6.205, 22.13], [1.579, 7.858, 20.356], [5.469, 2.717, 21.94], [6.885, 0.959, 22.422], [2.748, 9.709, 22.128], [7.746, 9.739, 19.556], [5.511, 0.96, 23.889], [6.165, 1.07, 13.989], [4.025, 10.079, 20.039], [8.322, 7.952, 23.949], [9.668, 4.51, 19.939], [7.997, 2.71, 22.135], [3.072, 7.962, 23.947], [7.08, 1.156, 20.307], [4.219, 2.71, 23.526], [7.128, 6.296, 18.327], [1.632, 0.958, 22.422], [8.212, 5.246, 13.957], [3.072, 0.957, 23.947], [4.726, 7.971, 16.904], [0.22, 9.71, 21.936], [5.512, 7.959, 23.893], [2.838, 6.385, 19.838], [9.266, 2.431, 19.98], [3.071, 4.462, 23.957], [4.22, 6.209, 23.526], [8.405, 6.153, 19.831], [5.471, 9.704, 21.933], [1.862, 6.097, 18.072], [6.948, 4.474, 20.325], [2.071, 4.47, 20.265], [0.227, 6.204, 21.943], [7.768, 9.237, 17.624], [0.262, 0.954, 23.896], [7.994, 9.706, 22.14], [1.823, 3.327, 11.119], [5.219, 1.521, 12.238], [4.44, 5.872, 18.732], [0.527, 2.559, 18.969], [9.919, 10.377, 14.74], [7.977, 4.785, 16.478], [8.276, 7.106, 15.955], [0.707, 9.608, 19.46], [2.649, 9.382, 16.332], [3.937, 4.304, 10.355], [5.947, 4.731, 13.805], [9.083, 7.97, 13.693], [3.691, 5.602, 16.445], [6.902, 2.75, 14.47], [4.867, 0.689, 15.37], [6.388, 7.922, 15.408], [4.126, 7.996, 20.126], [10.282, 3.898, 16.584], [5.904, 5.689, 15.706], [0.344, 1.996, 15.33]]}, "structure_after_r2SCAN": {"cell_angstrom": [10.5, 10.5, 29.0], "elements": "Si O Si O O Si Si O Si O O O O Si O Si O O O O Si O Si O O Si Si Si O O O O Si O O Si O O O Si O O O Si O Si O O O O O O O Si Si O O O O O O O Si Si Si O Si O O Si O O Hf Hf Hf Hf Hf O O O Hf Hf O Hf Hf O O O O O O Hf O O O O O O Hf Hf O Hf O O O O O O Hf O O O Hf O Hf O Hf Hf O O O O O Hf O Hf O O O O O Hf Hf O Hf Hf O O O O O O O O O O O O O La O Dy La Dy Dy O La O O Dy O O O La", "tags": "11110010100100000000010111100001010100101010001010110011000111111111001122212222211122112112121211111212111212122212112122121212122112212111212211111111111111111111", "positions_angstrom": [[7.111, 4.773, 8.87], [8.432, 6.517, 11.544], [1.423, 1.733, 10.933], [7.245, 9.836, 14.294], [0.617, 8.298, 5.535], [5.634, 7.336, 8.215], [8.044, 6.658, 13.126], [6.863, 6.361, 8.665], [8.806, 9.505, 13.802], [8.092, 10.269, 7.611], [0.619, 5.64, 5.67], [4.815, 7.815, 9.513], [3.835, 1.949, 5.044], [0.667, 4.243, 6.5], [4.625, 6.351, 7.389], [8.202, 0.136, 6.016], [4.425, 3.103, 7.286], [7.179, 9.641, 5.204], [0.771, 4.534, 8.099], [8.822, 2.155, 8.245], [4.677, 1.736, 8.124], [1.022, 3.26, 13.633], [8.435, 2.931, 6.878], [2.417, 9.081, 9.575], [2.528, 3.272, 17.533], [3.162, 6.444, 12.745], [4.171, 0.946, 11.146], [1.352, 7.004, 6.13], [7.817, 1.752, 5.894], [5.42, 7.312, 5.043], [9.778, 3.491, 6.178], [10.382, 9.674, 10.136], [3.579, 0.453, 5.687], [1.748, 5.636, 12.522], [2.006, 3.444, 6.068], [3.714, 8.564, 10.418], [9.753, 10.49, 5.536], [1.272, 7.04, 7.764], [3.258, 7.725, 11.716], [5.799, 8.831, 5.609], [4.526, 9.912, 10.875], [2.869, 7.014, 5.582], [2.648, 1.016, 11.737], [7.788, 0.97, 8.659], [6.238, 1.427, 8.448], [0.658, 9.84, 6.032], [5.862, 4.149, 9.635], [2.009, 0.063, 5.478], [0.028, 6.28, 9.938], [0.725, 9.852, 7.641], [8.129, 0.616, 10.172], [8.779, 10.086, 12.294], [3.978, 0.544, 7.265], [3.627, 3.347, 5.89], [9.362, 5.49, 10.736], [1.476, 1.103, 9.428], [5.976, 8.555, 7.202], [4.214, 4.76, 5.291], [7.401, 4.099, 7.401], [10.036, 4.454, 11.776], [3.319, 6.918, 14.278], [4.097, 1.861, 9.71], [1.003, 4.208, 12.372], [1.203, 5.896, 8.9], [9.451, 0.183, 11.001], [4.261, 5.306, 12.24], [1.152, 10.005, 9.17], [8.476, 4.62, 9.717], [4.566, 9.791, 5.126], [4.319, 6.324, 5.786], [10.438, 1.406, 11.487], [2.629, 5.714, 9.57], [6.673, 4.446, 22.271], [9.26, 2.693, 23.37], [4.01, 9.696, 23.363], [0.312, 4.572, 18.164], [9.262, 9.693, 23.367], [8.113, 0.947, 23.795], [5.264, 6.194, 21.787], [2.542, 6.195, 21.982], [1.426, 4.446, 22.274], [5.367, 7.539, 18.637], [2.642, 9.766, 18.335], [2.304, 2.561, 19.425], [9.259, 6.192, 23.369], [5.304, 4.449, 23.746], [9.1, 8.168, 19.326], [9.417, 6.03, 17.913], [0.053, 7.948, 23.736], [5.483, 9.708, 18.906], [6.815, 7.874, 20.188], [1.426, 7.947, 22.266], [2.208, 1.005, 15.904], [8.112, 4.446, 23.798], [4.001, 3.579, 14.897], [0.053, 4.442, 23.744], [5.304, 3.077, 17.4], [4.142, 1.673, 19.453], [9.106, 7.955, 17.238], [3.895, 2.21, 16.224], [1.778, 0.78, 20.22], [6.675, 7.941, 22.268], [7.823, 2.813, 18.348], [2.539, 2.698, 21.986], [0.338, 8.892, 17.123], [9.239, 0.419, 19.461], [6.466, 7.042, 13.272], [0.015, 2.688, 21.788], [5.976, 2.811, 19.243], [7.794, 6.192, 21.976], [1.373, 7.838, 20.206], [5.26, 2.704, 21.786], [6.676, 0.946, 22.268], [2.539, 9.697, 21.974], [7.545, 9.732, 19.394], [5.302, 0.948, 23.735], [6.153, 1.042, 13.95], [3.812, 10.056, 19.891], [8.113, 7.939, 23.795], [9.457, 4.483, 19.809], [7.789, 2.698, 21.981], [2.863, 7.95, 23.793], [6.886, 1.153, 20.152], [4.01, 2.698, 23.372], [6.942, 6.29, 18.186], [1.424, 0.946, 22.268], [8.081, 5.197, 13.849], [2.863, 0.944, 23.794], [4.527, 7.904, 16.797], [0.012, 9.697, 21.782], [5.304, 7.946, 23.739], [2.639, 6.369, 19.706], [9.047, 2.414, 19.84], [2.862, 4.449, 23.803], [4.011, 6.197, 23.372], [8.204, 6.13, 19.694], [5.262, 9.692, 21.779], [1.698, 6.065, 17.922], [6.746, 4.457, 20.176], [1.862, 4.443, 20.094], [0.019, 6.191, 21.789], [7.574, 9.233, 17.469], [0.053, 0.941, 23.742], [7.786, 9.693, 21.986], [1.774, 3.334, 11.09], [5.202, 1.572, 12.21], [4.268, 5.82, 18.652], [0.317, 2.539, 18.827], [9.87, 10.285, 14.694], [7.815, 4.716, 16.359], [8.078, 7.075, 15.821], [0.508, 9.587, 19.306], [2.457, 9.235, 16.175], [3.893, 4.288, 10.342], [5.85, 4.657, 13.696], [9.015, 7.904, 13.622], [3.578, 5.482, 16.379], [6.869, 2.716, 14.468], [4.837, 0.627, 15.284], [6.194, 7.881, 15.286], [3.918, 7.978, 20.002], [10.101, 3.86, 16.47], [5.748, 5.654, 15.554], [0.232, 1.944, 15.266]]}, "notes_on_the_results": {"known_limit": "Where our DFT code holds a lanthanide's 4f shell in the core, it uses pslibrary's PAW files with an added f projector. That projector was set by agreement with VASP, so a repeat in VASP isn't wholly independent. "}, "run_times": ["melt and quench of 2 cells with the learned potential PET-MAD, 64 runs (164 atoms): 2,774 to 5,912 s each on 4 vCPUs (AMD EPYC, Intel Xeon).", "r²SCAN relaxation in our DFT code, 128 runs (164 atoms): 111 to 2,070 s each on 16 vCPUs (AMD EPYC, Intel Xeon).", "HSE06 single point in our DFT code, 4 runs (164 atoms): 469 to 1,177 s each on 16 vCPUs (AMD EPYC, Intel Xeon)."]}